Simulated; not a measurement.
{"formula": "Fr2MnI6", "space_group": "Fm-3m", "property": "optical response and colour of a metal", "method": {"name": "r²SCAN+U+rVV10 (U = 1.7 eV on Mn)", "program": "dft", "known_error": "In our tests on 21 metals, its reflectance near 633 nm missed the measured one by 4 percentage points in the median, but by 19 to 28 in copper, TiN and AuAl₂, and in an earlier test by 38 in VN."}, "notes": ["The spectrum is that of independent particles, without local fields or spin–orbit coupling. The free electrons' damping isn't calculated, but taken as 0.1 eV. The transitions between bands are smeared by 0.1 eV, and their lifetimes, which would smooth peaks and dips, are left out.", "A reflectance is a flat surface's at normal incidence, and the colour is that of its mirror reflection in daylight. They and ε are means over polarisations. The film is free-standing and has that mean ε, and the sunlight is AM1.5G. The sphere is far smaller than the wavelength, and a value for a range is a mean over photon energy.", "These are the figures of the magnetic order that is given, and can change much with that order. The plasma energy and colour can be far off if the moments are false.", "The lowest plasmon is taken as the first energy at which ε₁ rises through zero with an ε₂ under 2, or under 5 if that zero is sharp. The strongest peak of energy loss can lie far higher.", "The remaining notes are on the crystal's structure and ground state.", "Nearly all the compounds of Fr from which the hull is built are copies of like elements' compounds, so a missing competing phase is likelier than usual.", "r²SCAN+U+rVV10 can choose the wrong magnetic order, or give one to a crystal that really has none."], "caution": "The crystal's structure or ground state is in some doubt; see the notes after the results.", "structure": {"cell": {"a": 11.406}, "sites": [["Fr", "8c", 0.25, 0.25, 0.25], ["Mn", "4a", 0, 0, 0], ["I", "24e", 0.2439, 0, 0]], "relaxed_in": "r²SCAN+U+rVV10 (U = 1.7 eV on Mn)", "starting_structure": "a guess, made by putting other elements into another crystal's structure, with its cell estimated from like compounds, by learned potentials and a fit to DFT's volumes"}, "values": {"unscreened_plasma_energy_of_free_electrons_eV": 1.45, "lowest_plasmon_eV": 1.33, "interband_onset_eV": null, "width_of_clear_window_above_plasmon_eV": 0.0, "reflectance_percent": {"450 nm": 9, "550 nm": 12, "633 nm": 6, "650 nm": 5}, "permittivity_at_633_nm": {"ε1": 2.7, "ε2": 0.36}, "interband_ε2": {"0.5 eV": 20, "0.75 eV": 14, "1 eV": 3.9, "1.25 eV": 1.3, "1.5 eV": 0.88, "2 eV": 0.29, "3 eV": 0.82, "5 eV": 0.67}, "colour_CIELAB": {"L*": 39, "a*": -11, "b*": 2, "C*": 12}, "sunlight_absorbed_by_an_opaque_piece_percent": 79, "daylight_through_a_10_nm_film_percent": 88, "absorption_of_a_small_sphere_in_water_um2_per_um3": {"400 to 700 nm": 5.6, "700 to 1350 nm": 17}, "mean_interband_ε2_from_800_to_2500_nm": 7.1}, "ground_state": {"method": "r²SCAN+U+rVV10", "program": "dft", "energy_above_hull_meV_per_atom": 74, "magnetic_order": "ferromagnetic", "kind_of_order_is_decided_in_this_method": false}, "notes_on_the_results": {"notes": ["The mean ε₁ first rises through zero at 0.32 eV, but with an ε₂ of 15 that is too damped to count as a plasmon. The lowest zero that is sharp, or has little loss, is the plasmon at 1.33 eV.", "Up to 8 eV, the mean ε₂ of the transitions between bands has local peaks of 20 at 0.6 eV, 1.9 at 2.5 eV, 2.1 at 3.6 eV and 6.7 at 7.4 eV. It is already over 1 at 0.3 eV, the lowest energy that is looked at, so no onset is given. But it falls under 1 higher up. Counting only energies below 5 eV, it stays there longest from 4.13 eV, and that stretch ends at 5.32 eV. It is over 1 at the plasmon, so no clear window, in which it would stay under 1, opens there.", "Between 0.5 and 5 eV, a small sphere of it in water absorbs with its most prominent peak at 1.12 eV, where its cross-section for each volume is 46 μm² per μm³ and ε is −2.6 + 2.3i. The sphere's plasmon needs ε₁ near −3.5 and a small ε₂.", "The remaining notes are on the crystal's structure and ground state.", "The magnetic order is undecided, since the orders that were compared may have ended in different structures or states.", "The crystal comes out as a metal with its U, which suits insulators: a U favours moments, and an order of charges or orbitals that would open a gap can be missed."]}, "run_times": {"this_property": ["r²SCAN+U+rVV10 single point with independent-particle optics (9 atoms, 8×8×8 k-mesh, 102 empty bands, k·p interpolation between the k-points, spin-polarised): 19 min on 16 vCPUs (Intel Xeon)."]}}